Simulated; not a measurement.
{"formula": "C30H18CuN2O8Re2S10", "space_group": "P-1", "property": "electric field gradients and quadrupole couplings", "method": {"name": "r²SCAN+rVV10", "program": "dft", "known_error": "In our tests on 74 crystals, none a known magnet or with a U, 83 quadrupole couplings lay typically 10% from the measured ones, but small ones can be far off, and in four salts with nearly degenerate d orbitals Fe's Mössbauer splittings were mostly 1.6 to 3 times too large."}, "notes": ["The gradients are for atoms at rest. Vzz is the tensor's principal value of largest size. A coupling is the size of eQVzz/h, for the isotope's tabulated quadrupole moment Q (Stone, IAEA, INDC(NDS)-0833, 2021). A site's number counts its element's sites in the structure's order. The gradients are calculated with harder PAW data than usual, which can change the gradients at elements other than Re by about a tenth.", "Spin–orbit coupling is left out, which can move the gradients at and beside Re. In our tests it moved some heavy elements' by next to nothing, and Bi's in Bi₂Se₃ by over half.", "The gradients are those of the magnetic state, whose order, uneven filling of the orbitals or slight distortion can give a site a gradient or an asymmetry that the structure's symmetry forbids. Where it makes a site's atoms differ, the largest is given. An NQR line leaves out the hyperfine field of that order, which would split it.", "Our tests had no ²H, and no ¹⁴N in a molecule. Where water or a CH₃, NH₃ or NH₄ group turns, a measured coupling is an average, and can be far smaller.", "The remaining notes are on the crystal's structure and ground state.", "r²SCAN+rVV10 can choose the wrong magnetic order, or give one to a crystal that really has none."], "caution": "Some of these results are doubtful; see the notes after them.", "values": {"sites": {"N": {"Vzz_1e21_V_per_m2": -3.93, "asymmetry": 0.85, "isotope": "14N", "quadrupole_coupling_size_MHz": 1.94, "highest_NQR_line_MHz": 1.87}, "H1": {"Vzz_1e21_V_per_m2": 2.82, "asymmetry": 0.07, "isotope": "2H", "quadrupole_coupling_size_MHz": 0.195, "highest_NQR_line_MHz": 0.15}, "H2": {"Vzz_1e21_V_per_m2": 2.82, "asymmetry": 0.06, "isotope": "2H", "quadrupole_coupling_size_MHz": 0.195, "highest_NQR_line_MHz": 0.149}, "H3": {"Vzz_1e21_V_per_m2": 2.75, "asymmetry": 0.06, "isotope": "2H", "quadrupole_coupling_size_MHz": 0.19, "highest_NQR_line_MHz": 0.145}, "H4": {"Vzz_1e21_V_per_m2": 2.73, "asymmetry": 0.1, "isotope": "2H", "quadrupole_coupling_size_MHz": 0.188, "highest_NQR_line_MHz": 0.146}, "H5": {"Vzz_1e21_V_per_m2": 2.71, "asymmetry": 0.12, "isotope": "2H", "quadrupole_coupling_size_MHz": 0.187, "highest_NQR_line_MHz": 0.146}, "H6": {"Vzz_1e21_V_per_m2": 2.8, "asymmetry": 0.07, "isotope": "2H", "quadrupole_coupling_size_MHz": 0.194, "highest_NQR_line_MHz": 0.149}, "H7": {"Vzz_1e21_V_per_m2": 2.82, "asymmetry": 0.07, "isotope": "2H", "quadrupole_coupling_size_MHz": 0.195, "highest_NQR_line_MHz": 0.15}, "H8": {"Vzz_1e21_V_per_m2": 2.75, "asymmetry": 0.07, "isotope": "2H", "quadrupole_coupling_size_MHz": 0.19, "highest_NQR_line_MHz": 0.146}, "H9": {"Vzz_1e21_V_per_m2": 2.63, "asymmetry": 0.11, "isotope": "2H", "quadrupole_coupling_size_MHz": 0.182, "highest_NQR_line_MHz": 0.141}, "Cu": {"Vzz_1e21_V_per_m2": -12.2, "asymmetry": 0.25, "isotope": "63Cu", "quadrupole_coupling_size_MHz": 64.9, "highest_NQR_line_MHz": 32.8}, "Re": {"Vzz_1e21_V_per_m2": 11.1, "asymmetry": 0.38, "Vzz_axis": "towards a neighbouring O", "isotope": "187Re", "quadrupole_coupling_size_MHz": 520, "highest_NQR_line_MHz": 152}, "C1": {"Vzz_1e21_V_per_m2": 3.14, "asymmetry": 0.33}, "C2": {"Vzz_1e21_V_per_m2": 3.68, "asymmetry": 0.03}, "C3": {"Vzz_1e21_V_per_m2": 3.8, "asymmetry": 0.08}, "C4": {"Vzz_1e21_V_per_m2": -2.76, "asymmetry": 0.54}, "C5": {"Vzz_1e21_V_per_m2": -2.87, "asymmetry": 0.52}, "C6": {"Vzz_1e21_V_per_m2": 2.93, "asymmetry": 0.34}, "C7": {"Vzz_1e21_V_per_m2": -2.96, "asymmetry": 0.12}, "C8": {"Vzz_1e21_V_per_m2": -2.88, "asymmetry": 0.41}, "C9": {"Vzz_1e21_V_per_m2": 2.56, "asymmetry": 0.68}, "C10": {"Vzz_1e21_V_per_m2": 2.3, "asymmetry": 0.28}, "C11": {"Vzz_1e21_V_per_m2": -3.13, "asymmetry": 0.1}, "C12": {"Vzz_1e21_V_per_m2": -2.79, "asymmetry": 0.16}, "C13": {"Vzz_1e21_V_per_m2": 1.79, "asymmetry": 0.81}, "C14": {"Vzz_1e21_V_per_m2": -3.02, "asymmetry": 0.06}, "C15": {"Vzz_1e21_V_per_m2": 3.37, "asymmetry": 0.5}, "O1": {"Vzz_1e21_V_per_m2": 2.33, "asymmetry": 0.21, "isotope": "17O", "quadrupole_coupling_size_MHz": 1.44, "highest_NQR_line_MHz": 0.429}, "O2": {"Vzz_1e21_V_per_m2": 2.35, "asymmetry": 0.04, "isotope": "17O", "quadrupole_coupling_size_MHz": 1.46, "highest_NQR_line_MHz": 0.437}, "O3": {"Vzz_1e21_V_per_m2": 2.35, "asymmetry": 0.32, "isotope": "17O", "quadrupole_coupling_size_MHz": 1.46, "highest_NQR_line_MHz": 0.428}, "O4": {"Vzz_1e21_V_per_m2": 2.67, "asymmetry": 0.14, "isotope": "17O", "quadrupole_coupling_size_MHz": 1.65, "highest_NQR_line_MHz": 0.494}, "S1": {"Vzz_1e21_V_per_m2": 17.8, "asymmetry": 0.65, "isotope": "33S", "quadrupole_coupling_size_MHz": 29.9, "highest_NQR_line_MHz": 16.0}, "S2": {"Vzz_1e21_V_per_m2": 18.7, "asymmetry": 0.77, "isotope": "33S", "quadrupole_coupling_size_MHz": 31.4, "highest_NQR_line_MHz": 17.2}, "S3": {"Vzz_1e21_V_per_m2": 19.2, "asymmetry": 0.81, "isotope": "33S", "quadrupole_coupling_size_MHz": 32.3, "highest_NQR_line_MHz": 17.8}, "S4": {"Vzz_1e21_V_per_m2": 17.2, "asymmetry": 0.78, "isotope": "33S", "quadrupole_coupling_size_MHz": 28.9, "highest_NQR_line_MHz": 15.9}, "S5": {"Vzz_1e21_V_per_m2": -19.6, "asymmetry": 0.98, "isotope": "33S", "quadrupole_coupling_size_MHz": 33.0, "highest_NQR_line_MHz": 18.9}}}, "structure": {"cell": {"a": 8.698, "b": 10.18, "c": 10.698, "alpha": 74.75, "beta": 86.7, "gamma": 73.02}, "sites": [["N", "2i", 0.1696, -0.003, 0.8851], ["H", "2i", 0.1044, 0.8378, 0.2574], ["H", "2i", 0.1139, 0.7732, 0.4987], ["H", "2i", 0.1252, 0.1395, 0.3787], ["H", "2i", 0.1565, 0.3507, 0.8208], ["H", "2i", 0.2889, 0.8947, 0.1204], ["H", "2i", 0.3528, 0.5669, 0.0684], ["H", "2i", 0.3827, -0.004, 0.4916], ["H", "2i", 0.3385, 0.5465, 0.877], ["H", "2i", 0.3752, 0.2201, 0.9877], ["Cu", "1a", 0, 0, 0], ["Re", "2i", 0.0348, 0.2961, 0.0937], ["C", "2i", 0.0006, 0.1257, 0.6876], ["C", "2i", 0.0036, 0.8386, 0.4463], ["C", "2i", 0.133, 0.1141, 0.4834], ["C", "2i", 0.1454, 0.0431, 0.7523], ["C", "2i", 0.25, 0.331, 0.751], ["C", "2i", 0.2781, 0.0338, 0.5464], ["C", "2i", 0.2841, 0.0009, 0.6812], ["C", "2i", 0.3224, 0.9262, 0.918], ["C", "2i", 0.3795, 0.8711, 0.049], ["C", "2i", 0.3899, 0.3464, 0.5337], ["C", "2i", 0.4068, 0.5031, 0.1612], ["C", "2i", 0.4067, 0.2592, 0.7845], ["C", "2i", 0.4233, 0.3856, 0.4047], ["C", "2i", 0.4358, 0.5552, 0.8107], ["C", "2i", 0.4655, 0.2004, 0.9149], ["O", "2i", 0.0726, 0.6466, 0.7799], ["O", "2i", 0.0912, 0.7088, 0.024], ["O", "2i", 0.1543, 0.1239, 0.1539], ["O", "2i", 0.1604, 0.3998, 0.0255], ["S", "2i", 0.1985, 0.4037, 0.5919], ["S", "2i", 0.2748, 0.4821, 0.2864], ["S", "2i", 0.3814, 0.6468, 0.6519], ["S", "2i", 0.4464, 0.9076, 0.7861], ["S", "2i", 0.4628, 0.7518, 0.3468]], "relaxed_in": "r²SCAN+rVV10", "starting_structure": "a measured one from the Crystallography Open Database"}, "ground_state": {"method": "r²SCAN+rVV10", "program": "dft", "energy_above_hull_meV_per_atom": 305, "magnetic_order": "ferromagnetic", "kind_of_order_is_decided_in_this_method": false}, "notes_on_the_results": {"notes": ["By Löwdin's projections, Re's d orbitals hold 4.62 electrons, and dxy + dx²−y² − (dxz + dyz)/2 − dz² is +0.02, with z along the axis of Vzz. These counts move charge from anions to cations, so they compare only between sites with like neighbours, and to about 0.03 electron. A positive imbalance makes Vzz more positive, but uneven p orbitals, which aren't counted, often outweigh it.", "Where the asymmetry is near 1, Vzz's sign and axis say little.", "The remaining notes are on the crystal's structure and ground state.", "Its volume ends 5% smaller than in the measured structure from which it began. The calculation leaves out thermal and zero-point expansion.", "The magnetic order is undecided, since no order with opposed spins was tried. DFT often gives a metal weak moments that the real one lacks, so this one's may not be real.", "The ground state's band edges weren't searched for again with spin–orbit coupling, so its gap with that may be too wide.", "In r²SCAN+rVV10, a gap as narrow as this crystal's is often half the real one, or less."]}, "run_times": {"this_property": ["r²SCAN+rVV10 single point with electric field gradients (71 atoms, 120 k-points, spin-polarised, 800 eV cutoff): 16 min on 32 vCPUs (Intel Xeon).", "r²SCAN+rVV10 single point with electric field gradients (71 atoms, 72 k-points, spin-polarised, 800 eV cutoff): 23 min on 16 vCPUs (Intel Xeon).", "r²SCAN+rVV10 single point (71 atoms, 112 k-points, spin-polarised): 7.1 min on 16 vCPUs (Intel Xeon).", "Together these used 16 vCPU-hours."]}}